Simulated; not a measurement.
{"series": "Ions by the loss of Me from AlMe₃₋ₙClₙ, in the gas", "what_changes": "the number of Me ligands that Cl replaces, n", "about": "These values are gathered from the members' own records, and the series may have further members that aren't given here. A pair of members is compared in the methods that have both. The methods disagree on it if two put it in opposite orders, each by more than any stated margin, and it's otherwise too close to tell if one is within that margin. Signs are counted likewise. A percentage is null where the mean size is within the margin. Agreement between methods doesn't show that they're right.", "quantities": [{"quantity": "the threshold at 0 K of dissociative attachment, with the electron on what is lost, in eV", "methods_and_checks": ["A threshold is the least energy that an electron has to bring for the parts at rest, with no barrier or resonance calculated, and a negative one means that the step gives out energy. Single points in PySCF, in a triple-zeta basis with diffuse functions (quadruple zeta for CCSD(T)), on ωB97X-D3(BJ) structures, with a shared spin–orbit shift and, unless the value is vertical, zero-point energy. A member may never have been made. Each ion has the lowest form that any start reached. Other isomers weren't searched for, and may lie lower. Thresholds of attachment aren't checked against measurements."], "members": [{"member": "e⁻ + AlMe3 → AlMe2 + CH3⁻", "ωB97M-V": 3.58, "PBE0-D3(BJ)": 3.45, "r²SCAN-D4": 3.38, "B2GP-PLYP-D3(BJ)": 3.49, "CCSD(T)": 3.49}, {"member": "e⁻ + AlMe2Cl → AlMeCl + CH3⁻", "ωB97M-V": 3.58, "PBE0-D3(BJ)": 3.47, "r²SCAN-D4": 3.39, "B2GP-PLYP-D3(BJ)": 3.51, "CCSD(T)": 3.49}, {"member": "e⁻ + AlMeCl2 → AlCl2 + CH3⁻", "ωB97M-V": 3.61, "PBE0-D3(BJ)": 3.5, "r²SCAN-D4": 3.42, "B2GP-PLYP-D3(BJ)": 3.54, "CCSD(T)": 3.53}], "agreement": {"margin": 0.05, "all methods": {"on_each_member's_sign": {"agree": 3, "disagree": 0}, "on_each_pair's_order": {"agree": 0, "disagree": 0, "too_close_to_tell": 3}}, "PBE0-D3(BJ) against ωB97M-V": {"on_each_member's_sign": {"agree": 3, "disagree": 0}, "on_each_pair's_order": {"agree": 0, "disagree": 0, "too_close_to_tell": 3}, "mean_difference": -0.117, "mean_absolute_difference_as_percent_of_the_mean_size": 3.2, "mean_absolute_difference_in_changes_between_members_as_percent_of_their_mean_size": null}, "r²SCAN-D4 against ωB97M-V": {"on_each_member's_sign": {"agree": 3, "disagree": 0}, "on_each_pair's_order": {"agree": 0, "disagree": 0, "too_close_to_tell": 3}, "mean_difference": -0.193, "mean_absolute_difference_as_percent_of_the_mean_size": 5.4, "mean_absolute_difference_in_changes_between_members_as_percent_of_their_mean_size": null}, "B2GP-PLYP-D3(BJ) against ωB97M-V": {"on_each_member's_sign": {"agree": 3, "disagree": 0}, "on_each_pair's_order": {"agree": 0, "disagree": 0, "too_close_to_tell": 3}, "mean_difference": -0.0767, "mean_absolute_difference_as_percent_of_the_mean_size": 2.1, "mean_absolute_difference_in_changes_between_members_as_percent_of_their_mean_size": null}, "CCSD(T) against ωB97M-V": {"on_each_member's_sign": {"agree": 3, "disagree": 0}, "on_each_pair's_order": {"agree": 0, "disagree": 0, "too_close_to_tell": 3}, "mean_difference": -0.0867, "mean_absolute_difference_as_percent_of_the_mean_size": 2.4, "mean_absolute_difference_in_changes_between_members_as_percent_of_their_mean_size": null}}}, {"quantity": "the threshold at 0 K of dissociative ionisation, in eV", "methods_and_checks": ["A threshold is the least energy that an electron has to bring for the parts at rest, with no barrier or resonance calculated, and a negative one means that the step gives out energy. Single points in PySCF, in a triple-zeta basis with diffuse functions (quadruple zeta for CCSD(T)), on ωB97X-D3(BJ) structures, with a shared spin–orbit shift and, unless the value is vertical, zero-point energy. A member may never have been made. Each ion has the lowest form that any start reached. Other isomers weren't searched for, and may lie lower. The check that follows covers only the members that are marked as within it. On 16 measured thresholds of dissociative ionisation (of halomethanes, three hydrides and three carbonyls), ωB97M-V is off by a mean of 0.25 eV (2.1%), which passes the limit of 3% that was set beforehand, as do its trends."], "members": [{"member": "e⁻ + AlMe3 → AlMe2⁺ + CH3 + 2 e⁻", "ωB97M-V": 9.62, "PBE0-D3(BJ)": 9.58, "r²SCAN-D4": 9.51, "B2GP-PLYP-D3(BJ)": 9.55, "CCSD(T)": 9.71}, {"member": "e⁻ + AlMe2Cl → AlMeCl⁺ + CH3 + 2 e⁻", "ωB97M-V": 10.45, "PBE0-D3(BJ)": 10.42, "r²SCAN-D4": 10.32, "B2GP-PLYP-D3(BJ)": 10.37, "CCSD(T)": 10.49}, {"member": "e⁻ + AlMeCl2 → AlCl2⁺ + CH3 + 2 e⁻", "ωB97M-V": 11.4, "PBE0-D3(BJ)": 11.37, "r²SCAN-D4": 11.25, "B2GP-PLYP-D3(BJ)": 11.31, "CCSD(T)": 11.4}], "agreement": {"margin": 0.05, "all methods": {"on_each_member's_sign": {"agree": 3, "disagree": 0}, "on_each_pair's_order": {"agree": 3, "disagree": 0}}, "PBE0-D3(BJ) against ωB97M-V": {"on_each_member's_sign": {"agree": 3, "disagree": 0}, "on_each_pair's_order": {"agree": 3, "disagree": 0}, "mean_difference": -0.0333, "mean_absolute_difference_as_percent_of_the_mean_size": 0.3, "mean_absolute_difference_in_changes_between_members_as_percent_of_their_mean_size": 0.6}, "r²SCAN-D4 against ωB97M-V": {"on_each_member's_sign": {"agree": 3, "disagree": 0}, "on_each_pair's_order": {"agree": 3, "disagree": 0}, "mean_difference": -0.13, "mean_absolute_difference_as_percent_of_the_mean_size": 1.2, "mean_absolute_difference_in_changes_between_members_as_percent_of_their_mean_size": 2.2}, "B2GP-PLYP-D3(BJ) against ωB97M-V": {"on_each_member's_sign": {"agree": 3, "disagree": 0}, "on_each_pair's_order": {"agree": 3, "disagree": 0}, "mean_difference": -0.08, "mean_absolute_difference_as_percent_of_the_mean_size": 0.8, "mean_absolute_difference_in_changes_between_members_as_percent_of_their_mean_size": 1.1}, "CCSD(T) against ωB97M-V": {"on_each_member's_sign": {"agree": 3, "disagree": 0}, "on_each_pair's_order": {"agree": 3, "disagree": 0}, "mean_difference": 0.0433, "mean_absolute_difference_as_percent_of_the_mean_size": 0.4, "mean_absolute_difference_in_changes_between_members_as_percent_of_their_mean_size": 5.1}}}, {"quantity": "the threshold at 0 K of dissociative attachment, with the electron on what remains, in eV", "methods_and_checks": ["A threshold is the least energy that an electron has to bring for the parts at rest, with no barrier or resonance calculated, and a negative one means that the step gives out energy. Single points in PySCF, in a triple-zeta basis with diffuse functions (quadruple zeta for CCSD(T)), on ωB97X-D3(BJ) structures, with a shared spin–orbit shift and, unless the value is vertical, zero-point energy. A member may never have been made. Each ion has the lowest form that any start reached. Other isomers weren't searched for, and may lie lower. Thresholds of attachment aren't checked against measurements."], "members": [{"member": "e⁻ + AlMe3 → AlMe2⁻ + CH3", "ωB97M-V": 2.7, "PBE0-D3(BJ)": 2.61, "r²SCAN-D4": 2.53, "B2GP-PLYP-D3(BJ)": 2.64, "CCSD(T)": 2.55}, {"member": "e⁻ + AlMe2Cl → AlMeCl⁻ + CH3", "ωB97M-V": 2.04, "PBE0-D3(BJ)": 1.98, "r²SCAN-D4": 1.94, "B2GP-PLYP-D3(BJ)": 2.02, "CCSD(T)": 1.96}, {"member": "e⁻ + AlMeCl2 → AlCl2⁻ + CH3", "ωB97M-V": 1.23, "PBE0-D3(BJ)": 1.21, "r²SCAN-D4": 1.2, "B2GP-PLYP-D3(BJ)": 1.25, "CCSD(T)": 1.23}], "agreement": {"margin": 0.05, "all methods": {"on_each_member's_sign": {"agree": 3, "disagree": 0}, "on_each_pair's_order": {"agree": 3, "disagree": 0}}, "PBE0-D3(BJ) against ωB97M-V": {"on_each_member's_sign": {"agree": 3, "disagree": 0}, "on_each_pair's_order": {"agree": 3, "disagree": 0}, "mean_difference": -0.0567, "mean_absolute_difference_as_percent_of_the_mean_size": 2.8, "mean_absolute_difference_in_changes_between_members_as_percent_of_their_mean_size": 4.8}, "r²SCAN-D4 against ωB97M-V": {"on_each_member's_sign": {"agree": 3, "disagree": 0}, "on_each_pair's_order": {"agree": 3, "disagree": 0}, "mean_difference": -0.1, "mean_absolute_difference_as_percent_of_the_mean_size": 5.0, "mean_absolute_difference_in_changes_between_members_as_percent_of_their_mean_size": 9.5}, "B2GP-PLYP-D3(BJ) against ωB97M-V": {"on_each_member's_sign": {"agree": 3, "disagree": 0}, "on_each_pair's_order": {"agree": 3, "disagree": 0}, "mean_difference": -0.02, "mean_absolute_difference_as_percent_of_the_mean_size": 1.7, "mean_absolute_difference_in_changes_between_members_as_percent_of_their_mean_size": 5.4}, "CCSD(T) against ωB97M-V": {"on_each_member's_sign": {"agree": 3, "disagree": 0}, "on_each_pair's_order": {"agree": 3, "disagree": 0}, "mean_difference": -0.0767, "mean_absolute_difference_as_percent_of_the_mean_size": 3.9, "mean_absolute_difference_in_changes_between_members_as_percent_of_their_mean_size": 10.2}}}]}